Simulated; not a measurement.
{"formula": "Cs3RbAu2Bi2", "space_group": "Pm", "property": "Bader charges", "method": {"name": "r²SCAN+rVV10, with Bader's analysis of the density", "program": "our DFT code", "known_error": "In our tests on over 100 crystals, our DFT code's and VASP's mean charges of an element differed by 0.01 e in the median, and by about 0.3 e at most, in perchlorates, where our DFT code's match a calculation with all the electrons."}, "notes": ["A Bader charge is not an oxidation state: in a salt it's usually smaller, and in an alloy it also counts how the atoms share the space.", "Our own script averages the atoms' charges, and gives any maximum of the density on a bond between two like atoms of a non-metal or metalloid to those atoms.", "The values leave out spin–orbit coupling."], "caution": "The crystal's structure or ground state is in some doubt; see the notes after the results.", "values": {"mean_charges_e": {"Cs": 0.7, "Rb": 0.73, "Au": -0.71, "Bi": -0.71}, "mean_basin_volumes_Å3": {"Cs": 41.2, "Rb": 32.3, "Au": 36.3, "Bi": 51.9}}, "structure": {"cell": {"a": 6.648, "b": 7.211, "c": 7.422, "beta": 110.99}, "sites": [["Cs", "1a", 0, 0, 0], ["Cs", "1a", 0.3528, 0, 0.6833], ["Cs", "1b", 0.0241, 0.5, 0.2719], ["Rb", "1b", 0.6793, 0.5, 0.5898], ["Au", "2c", 0.5082, 0.251, 0.1429], ["Bi", "1a", 0.7494, 0, 0.4089], ["Bi", "1b", 0.2841, 0.5, 0.865]], "relaxed_in": "r²SCAN+rVV10", "starting_structure": "a calculated one from the Open Quantum Materials Database"}, "ground_state": {"method": "r²SCAN+rVV10", "program": "our DFT code", "energy_above_hull_meV_per_atom": 0, "magnetic_order": "none"}, "notes_on_the_results": {"notes": ["The remaining notes are on the crystal's structure and ground state.", "The crystal's relaxation moved far from the starting structure.", "Spin–orbit coupling narrows the gap in r²SCAN+rVV10 little, if at all. In our tests on such compounds of Pb, Bi or Po, that gap was typically 20 to 30% narrower than HSE06's, which may itself be too wide."]}, "run_times": {"this_property": ["Our DFT code, r²SCAN+rVV10 single point with Bader charges (8 atoms, 120 k-points): 80 s on 4 vCPUs (Intel Xeon)."]}}